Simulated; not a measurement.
{"formula": "SrZrO3", "space_group": "R-3", "property": "orbital make-up of the electronic states", "method": {"name": "r²SCAN, with Löwdin's projections of the states", "program": "our DFT code", "known_error": "In our tests on 61 crystals, our DFT code and VASP agreed within 0.05 eV on a centre and 1 point on a share nine times in ten, but another choice of orbitals often changes a share by 10 to 60% of itself, and typically moves a centre by 0.1 eV, or by 0.3 for an early metal's d and 0.7 for a metal's p."}, "notes": ["Our DFT code projects the states on free atoms' orbitals, made orthogonal by Löwdin's method, and our own script averages over energy, so counts and shares are approximate.", "A shell's centre is the mean energy of the middle 80% of its filled states, over all its element's atoms, and its marks are the means around their 10% and 90% points. Its count includes its share of the bonds, so a formally empty shell has one too.", "What a shell has below the lowest energy that is counted, as in the 2s bands of N, O and F, is left out, so its count can be short.", "Energies are from the valence-band top, and states are counted down to −12 eV. A shell may have gaps between its marks, so its centre is a mean and needn't be a level. Weight in a distant band can pull a mark far out, and the centre too.", "The shares of the highest filled and the lowest empty state are means over any states that are degenerate with them. Those within 0.3 eV can differ, since a flatter band nearby can outweigh that state.", "The rest of the states lies in shells that aren't named, such as most elements' outer s, or in no orbital, as between the atoms. At the lowest empty state it is so large that the named shells are a poor description. Most metals' empty p shells aren't projected on, so their neighbours' counts and shares take in part of that weight.", "The empty d shell of Sr is projected on for the shares, and not for the counts.", "The d shell of Sr is wide enough to take in part of the neighbours' states, so its weight in the filled states can be too high.", "The remaining notes are on the crystal's structure and ground state.", "The gap in r²SCAN is typically 20 to 30% too narrow, by our tests."], "values": {"filled_shells": {"Zr 4d": {"electrons_per_atom": 1.8, "centre_eV": -2.37, "lower_mark_eV": -3.0, "upper_mark_eV": -1.1}, "O 2p": {"electrons_per_atom": 5.1, "centre_eV": -1.39, "lower_mark_eV": -2.8, "upper_mark_eV": -0.2}}, "shares_within_0.3_eV_of_the_valence_band_top_percent": {"O 2p": 94, "Sr 4d": 2, "Zr 4d": 1, "the rest": 3}, "shares_within_0.3_eV_of_the_conduction_band_bottom_percent": {"Zr 4d": 67, "Sr 4d": 16, "O 2p": 11, "the rest": 6}, "shares_of_the_highest_filled_state_percent": {"O 2p": 95, "Sr 4d": 1, "Zr 4d": 1, "the rest": 3}, "shares_of_the_lowest_empty_state_percent": {"Sr 4d": 9, "O 2p": 1, "the rest": 90}}, "structure": {"cell": {"a": 5.689, "c": 16.04}, "sites": [["Sr", "6c", 0, 0, 0.1344], ["Zr", "6c", 0, 0, 0.3471], ["O", "18f", 0.0162, 0.4049, 0.926]], "relaxed_in": "r²SCAN", "starting_structure": "a calculated one from the Open Quantum Materials Database"}, "ground_state": {"method": "r²SCAN", "program": "our DFT code", "energy_above_hull_meV_per_atom": 69, "magnetic_order": "none"}, "notes_on_the_results": {"notes": ["The remaining notes are on the crystal's structure and ground state.", "The crystal lies 69 meV per atom above another structure of this formula, a measured one (COD 1528398) in space group Pnma."]}, "run_times": {"this_property": ["Our DFT code, r²SCAN single point with density of states, 2 runs (10 atoms, 6×6×6 k-mesh, 12×12×12 k-mesh for the density of states): 17 s each on 16 vCPUs (AMD EPYC).", "Of these, the runs added for the analysis of the shells (methods run: r²SCAN) used 4.5 vCPU-minutes.", "Of these, the runs added for the analysis of the band edges (methods run: r²SCAN) used 4.5 vCPU-minutes.", "A calculation may also rest on runs that weren't added for it."]}}